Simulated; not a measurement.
{"material": "GaN with Mg on 16.7% of the cation sites and Si on 16.7% of the cation sites, as a (0001) film at -2% biaxial strain", "series": ["GaN with 8 Mg on cation sites and 8 X on cation sites, in a cell of 48 formula units, as a film at -2% strain: the element X changes", "GaN with n Mg on cation sites and n Si on cation sites, in a cell of 48 formula units, as a film at -2% strain: the number n changes", "GaN with 8 Mg on cation sites and 8 Si on cation sites, in a cell of 48 formula units, as a film: the strain changes", "GaN with 8 X on cation sites and 8 Si on cation sites, in a cell of 48 formula units, as a film at -2% strain: the element X changes"], "method": "Plane-wave PAW DFT in our DFT code, with static nuclei, in a neutral periodic cell of 48 formula units, Ga32Mg8Si8N48. Structures were searched with the learned potential PET-MAD, which also proposed the steps, and relaxed on r²SCAN+rVV10's forces at the k-point (¼, ¼, ¼). Values in r²SCAN, PBEsol and LDA are each relaxed again in that functional, on its own lattice, and HSE06's are single points on the r²SCAN+rVV10 structures. Energies, gaps and charges are taken on four k-points that include Γ, after a search for lower electronic states, which also tries spin in the main method, and in the others if the gap is narrow. A gap is between the last filled and the first empty level there, a defect's included. The smooth cutoff is centred at 570 eV, or 510 eV in HSE06. The film is a bulk cell with no surfaces, whose plane is held at this strain from the same composition's stress-free wurtzite phase (positive is tensile). Its height is free. The cations are in one fixed quasi-random arrangement. Coordinations are Hoppe's effective ones, with their weighted bond lengths. The dopants' and vacancies' sites aren't searched again in the reversed state, so it can differ in energy. Uniform reversal is a climbing elastic band on which the columns of atoms along c are held in step. The atoms are otherwise free. A barrier is its top over the starting state. That top wasn't tested for a second unstable direction, so a lower way may lie beside it. The polarisation is half the charge that a reversal moves along c, by Berry phases. Those phases, and the images' and the reversed state's energies, are at (¼, ¼, ¼). The steepest slope is the field along c at which the band's own path would run downhill throughout. Nothing is relaxed in a field, so it only estimates the intrinsic coercive field. Real films switch by nuclei and moving walls, at lower fields. The free path holds no atoms, and its barrier depends on the cell's size. It was searched with PET-MAD, on which its way between the saddles rests. The other methods have only the saddle that is highest in the main one.", "known_errors": ["The checks against measurements give mean differences, for r²SCAN+rVV10 unless another method is named. Our marks were set beforehand. A value's is in brackets, and changes between compositions or stresses have to be within 50% of their size, with 80% going the right way.", "The polarisation, against the remanent one of AlScN, AlBN, AlYN, AlGdN, GaScN and ZnMgO films: 7% off on 15 values (mark 10%); the changes are 37% off; 6 of 6 go the right way. This met our marks.", "The steepest slope of a uniform reversal's energy against its polarisation, in stress-free cells, against alloy films' coercive fields: 4.0 times as large on 9 values (mark 50%). This missed our marks. In clamped AlScN it's 6 times. Films switch by nuclei and moving walls.", "That slope's relative changes, against those of coercive fields: the changes are 39% off; 12 of 14 go the right way. This met our marks.", "Barriers have no measured values. Other dopants weren't checked, nor the effects of vacancies.", "VASP's r²SCAN+rVV10 differs by 1% on 6 barriers (of 228 meV per formula unit on average).", "In undoped crystals, on 24 barriers (of 409 meV per formula unit on average), the differences from the RPA are 3% for r²SCAN+rVV10, 4% for r²SCAN, 8% for PBEsol, 4% for LDA and 2% for HSE06.", "The free path is searched twice, the second time harder, and the lower sound one is kept. ", "Our DFT code warns that the Berry phases' mesh is coarse, but 2×2×4 k-points changed 7 polarisations by 0.2% at most.", "Another quasi-random arrangement of the dopants changed 12 uniform barriers by 4% on average, and 19 meV per formula unit at most."], "starting_state": {"r²SCAN+rVV10": {"a_A": 3.102, "c_A": 5.18, "c_over_a": 1.67, "mean_u": 0.3728, "least_and_most_buckling_of_a_column_A": [0.56, 0.8], "volume_per_cation_site_A3": 21.58, "by_element": {"Ga": {"coordination": 3.9, "bond_A": 1.92, "bader_charge_e": 1.67}, "Mg": {"coordination": 3.9, "bond_A": 2.008, "bader_charge_e": 1.69}, "Si": {"coordination": 3.9, "bond_A": 1.759, "bader_charge_e": 3.15}, "N": {"coordination": 3.7, "bond_A": 1.888, "bader_charge_e": -1.92}}, "mean_stress_in_the_plane_GPa": -9.1}, "gap_eV": {"r²SCAN+rVV10": 2.19, "HSE06": 3.1}}, "uniform_reversal": {"by the layered hexagonal structure": {"motion": "Each buckled layer flattens, and buckles the other way.", "barrier_meV_per_formula_unit": {"r²SCAN+rVV10": 620.6, "r²SCAN": 605.0, "PBEsol": 591.4, "LDA": 619.7, "HSE06": 616.3}, "polarisation_uC_per_cm2": {"r²SCAN+rVV10": 143.2, "r²SCAN": 142.3, "PBEsol": 142.6, "LDA": 145.6}, "steepest_slope_as_a_field_there_and_back_MV_per_cm": {"r²SCAN+rVV10": [52.1, 52.5], "r²SCAN": [52.8, 53.5], "PBEsol": [50.2, 50.6], "LDA": [52.7, 52.6]}, "reversed_state's_energy_meV_per_formula_unit": {"r²SCAN+rVV10": 2.8, "r²SCAN": 2.7, "PBEsol": 2.3, "LDA": 2.4}, "r²SCAN+rVV10": {"anions'_mean_travel_against_the_cations_A": 1.319, "effective_charge_of_an_anion_over_that_travel_e": -2.92, "images": {"charge_switched_uC_per_cm2": [0.0, 4.1, 18.0, 41.5, 73.3, 108.6, 144.5, 183.9, 220.3, 250.7, 272.5, 283.8, 286.3], "energy_meV_per_formula_unit": [0.0, 20.7, 107.9, 271.1, 461.2, 584.8, 621.1, 574.7, 430.6, 238.1, 84.9, 16.1, 2.8], "largest_force_left_eV_per_A": 0.06}}, "top": {"r²SCAN+rVV10": {"a_A": 3.102, "c_A": 5.281, "c_over_a": 1.703, "mean_u": 0.4999, "least_and_most_buckling_of_a_column_A": [-0.02, 0.01], "volume_per_cation_site_A3": 22.0, "by_element": {"Ga": {"coordination": 3.2, "bond_A": 1.835, "bader_charge_e": 1.67}, "Mg": {"coordination": 3.6, "bond_A": 1.958, "bader_charge_e": 1.7}, "Si": {"coordination": 3.3, "bond_A": 1.696, "bader_charge_e": 3.14}, "N": {"coordination": 3.1, "bond_A": 1.812, "bader_charge_e": -1.92}}, "mean_stress_in_the_plane_GPa": -24.3}, "gap_eV": {"r²SCAN+rVV10": 2.06, "HSE06": 2.88}}}}, "lowest_free_path_found": {"search": "PET-MAD relaxed 10 paths, towards 1 reversed state. The one that was kept, by its r²SCAN+rVV10 top, began as the route by the layered hexagonal structure, taken by single columns. It has 20 high summits in PET-MAD, of which r²SCAN+rVV10 refined 1.", "barrier_meV_per_formula_unit": {"r²SCAN+rVV10": 113.2, "r²SCAN": 107.3, "PBEsol": 106.5, "LDA": 113.2, "HSE06": 105.3}, "r²SCAN+rVV10": {"barrier_eV_per_cell": 5.43, "barrier_over_the_lowest_uniform_one": 0.18, "columns_at_the_top": {"under a fifth of the way": 8, "on their way": 1, "over four fifths of the way": 15}}, "top": {"r²SCAN+rVV10": {"a_A": 3.102, "c_A": 5.3, "c_over_a": 1.709, "mean_u": 0.5357, "least_and_most_buckling_of_a_column_A": [-0.85, 0.83], "volume_per_cation_site_A3": 22.08, "by_element": {"Ga": {"coordination": 3.8, "bond_A": 1.917, "bader_charge_e": 1.67}, "Mg": {"coordination": 3.9, "bond_A": 2.005, "bader_charge_e": 1.7}, "Si": {"coordination": 3.8, "bond_A": 1.751, "bader_charge_e": 3.15}, "N": {"coordination": 3.6, "bond_A": 1.883, "bader_charge_e": -1.92}}, "mean_stress_in_the_plane_GPa": -9.5}, "gap_eV": {"r²SCAN+rVV10": 2.27, "HSE06": 3.18}}}, "changes": {"from": "GaN with Mg on 16.7% of the cation sites and Si on 16.7% of the cation sites, as a (0001) film at 0% biaxial strain", "the barrier to uniform reversal by the layered hexagonal structure, in meV per formula unit": {"r²SCAN+rVV10": 93.9, "r²SCAN": 82.3, "PBEsol": 93.1, "LDA": 102.4, "HSE06": 85.5, "methods_agree_on_the_sign": "yes"}, "the barrier on the lowest free path found, in meV per formula unit": {"r²SCAN+rVV10": 12.0, "r²SCAN": 11.4, "PBEsol": 12.6, "LDA": 13.3, "HSE06": 11.5, "methods_agree_on_the_sign": "yes"}, "the polarisation that reverses by the layered hexagonal structure, in μC/cm²": {"r²SCAN+rVV10": 8.7, "r²SCAN": 8.4, "PBEsol": 8.6, "LDA": 8.9, "methods_agree_on_the_sign": "yes"}}, "r²SCAN+rVV10_structure_at_the_top_by_the_layered_hexagonal_structure": {"cell_A": [[9.305, 0.0, 0.0], [0.0, 10.744, 0.0], [0.0, 0.0, 10.562]], "fractional_positions": {"Ga": "0.0141 0.9984 0.9839; 0.1908 0.2485 0.0240; 0.0008 0.1653 0.2275; 0.9997 0.9915 0.4535; 0.1702 0.2551 0.4485; 0.0000 0.1652 0.7175; 0.1477 0.4037 0.7160; 0.0001 0.6711 0.2280; 0.1746 0.9105 0.2252; 0.0023 0.5052 0.4575; 0.9841 0.6609 0.7055; 0.1588 0.9220 0.7135; 0.3461 0.1620 0.2522; 0.5017 0.4233 0.2158; 0.4973 0.2572 0.5184; 0.3254 0.4941 0.9202; 0.4926 0.7453 0.9421; 0.4974 0.9156 0.1671; 0.4996 0.7484 0.4846; 0.5050 0.9182 0.7500; 0.8498 0.2534 0.9634; 0.6645 0.1773 0.2159; 0.6551 0.9959 0.4474; 0.8314 0.2408 0.4614; 0.6725 0.1588 0.7046; 0.8305 0.4130 0.6755; 0.6764 0.4854 0.9399; 0.8290 0.9161 0.1703; 0.6561 0.5106 0.4944; 0.8229 0.7571 0.4715; 0.6765 0.6708 0.7562; 0.8354 0.9232 0.7746", "Mg": "0.1737 0.4278 0.2360; 0.3262 0.0048 0.9328; 0.3363 0.9926 0.5037; 0.3232 0.1669 0.6956; 0.5004 0.4219 0.7199; 0.3350 0.6683 0.7195; 0.6600 0.0214 0.9796; 0.8421 0.7440 0.9708", "Si": "0.0127 0.4976 0.9752; 0.1622 0.7417 0.9141; 0.1618 0.7478 0.5204; 0.5015 0.2532 0.9128; 0.3443 0.6681 0.2157; 0.3227 0.5012 0.5253; 0.8255 0.4245 0.2609; 0.6653 0.6584 0.1661", "N": "0.9989 0.9878 0.2295; 0.1767 0.2478 0.2169; 0.0054 0.1641 0.4363; 0.1802 0.4265 0.4599; 0.9905 0.0012 0.7080; 0.1570 0.2470 0.7553; 0.0110 0.1670 0.0085; 0.1644 0.4212 0.9916; 0.9821 0.5029 0.2565; 0.1841 0.7385 0.2186; 0.0042 0.6779 0.4787; 0.1610 0.8971 0.4886; 0.9955 0.4977 0.6767; 0.1520 0.7487 0.7166; 0.0228 0.6487 0.9543; 0.1606 0.8908 0.9499; 0.3353 0.9981 0.2160; 0.4975 0.2590 0.2060; 0.3327 0.1715 0.4833; 0.4836 0.4306 0.4997; 0.3340 0.9910 0.7203; 0.5064 0.2452 0.7262; 0.3573 0.1801 0.9644; 0.4967 0.4119 0.9361; 0.3490 0.5210 0.2438; 0.5045 0.7371 0.1967; 0.3172 0.6617 0.5024; 0.4953 0.9059 0.4408; 0.3124 0.4925 0.7005; 0.5115 0.7491 0.7339; 0.3171 0.6642 0.9334; 0.4977 0.9094 0.9754; 0.6657 0.0082 0.1989; 0.8322 0.2683 0.2399; 0.6557 0.1670 0.4707; 0.8217 0.4189 0.4521; 0.6708 0.9961 0.7271; 0.8360 0.2481 0.6842; 0.6669 0.2001 0.9503; 0.8574 0.4254 0.9842; 0.6793 0.5039 0.2078; 0.8236 0.7402 0.1845; 0.6640 0.6657 0.4327; 0.8265 0.9210 0.4691; 0.6802 0.5056 0.7265; 0.8393 0.7546 0.7561; 0.6555 0.6515 0.9887; 0.8383 0.9258 0.9748"}}, "run_times": ["one route's r²SCAN+rVV10 relaxations and elastic bands in our DFT code, with starts and steps from PET-MAD (96 atoms): 1,324 s on 8 vCPUs (AMD EPYC 9755).", "a search for paths with PET-MAD, and its r²SCAN+rVV10 saddles in our DFT code, 2 runs (96 atoms): 3,249 to 7,356 s each on 16 vCPUs (AMD EPYC 9755).", "r²SCAN+rVV10 single points in our DFT code, with a search for lower electronic states and Bader charges (96 atoms): 413 s on 8 vCPUs (AMD EPYC 9755).", "the phases, bands and saddle relaxed again in r²SCAN, in our DFT code, with steps from PET-MAD (96 atoms): 845 s on 8 vCPUs (AMD EPYC 9755).", "r²SCAN single points in our DFT code, with a search for lower electronic states (96 atoms): 90 s on 8 vCPUs (AMD EPYC 9755).", "the phases, bands and saddle relaxed again in PBEsol, in our DFT code, with steps from PET-MAD (96 atoms): 535 s on 8 vCPUs (AMD EPYC 9755).", "PBEsol single points in our DFT code, with a search for lower electronic states (96 atoms): 89 s on 8 vCPUs (AMD EPYC 9755).", "the phases, bands and saddle relaxed again in LDA, in our DFT code, with steps from PET-MAD (96 atoms): 535 s on 8 vCPUs (AMD EPYC 9755).", "LDA single points in our DFT code, with a search for lower electronic states (96 atoms): 60 s on 8 vCPUs (AMD EPYC 9755).", "HSE06 single points in our DFT code, with a search for lower electronic states (96 atoms): 30 s on one H100.", "r²SCAN+rVV10 single points in our DFT code, with a search for lower electronic states and Berry phases (96 atoms): 255 s on 8 vCPUs (AMD EPYC 9755).", "r²SCAN single points in our DFT code, with a search for lower electronic states and Berry phases (96 atoms): 188 s on 8 vCPUs (AMD EPYC 9755).", "PBEsol single points in our DFT code, with a search for lower electronic states and Berry phases (96 atoms): 168 s on 8 vCPUs (AMD EPYC 9755).", "LDA single points in our DFT code, with a search for lower electronic states and Berry phases (96 atoms): 127 s on 8 vCPUs (AMD EPYC 9755)."]}